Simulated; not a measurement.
{"formula": "SrLaBi", "space_group": "I4/mmm", "property": "magnetic ground state among collinear orders", "method": {"name": "r²SCAN+rVV10", "program": "dft", "known_error": "On metals with no moment on V to Ni or in an f shell in our tests, it told rightly whether a magnet has a net moment or is an antiferromagnet in 4 of 7, gave moments to 7 of 18 that have no magnetic order, and made weak magnets' moments several times too large. Its competing phases and elements may have used any of our builds. Put on one zero, their energies agreed within 0.13 meV per atom in nine of ten, but about one magnetic run in fifty ended in another state."}, "notes": ["The moments are spins alone, and a site's is that within a sphere whose radius is about 0.4 of its atom's shortest bond.", "The values with spin–orbit coupling rest on a further run, with no atom moved and the spins started along c. All the others leave it out.", "The polarisation is averaged over about 0.1 eV."], "caution": "Some of these results are doubtful; see the notes after them.", "structure": {"cell": {"a": 4.844, "c": 18.458}, "sites": [["Sr", "4e", 0, 0, 0.1771], ["La", "4c", 0, 0.5, 0], ["Bi", "4e", 0, 0, 0.3641]], "relaxed_in": "r²SCAN+rVV10", "starting_structure": "a calculated one, made by putting other elements into a structure from the Materials Project or the Crystallography Open Database and relaxing it with the learned potential PET-OMat"}, "values": {"magnetic_order": "ferromagnetic", "kind_of_order_is_decided_in_this_method": false, "net_moment_μB_per_formula_unit": 0.65, "magnetisation_T": 0.07, "site_moments_μB": {"La": 0.37}, "spin_polarisation_at_fermi_level_percent": 26, "with_spin_orbit": {"sizes_of_spin_moments_μB": {"La": 0.38}, "net_spin_moment_μB_per_formula_unit": 0.68}, "without_it_on_the_same_k_points": {"sizes_of_spin_moments_μB": {"La": 0.39}, "net_spin_moment_μB_per_formula_unit": 0.69}, "list_of_orders": [{"order": "parallel spins", "energy_meV_per_magnetic_atom": 0}, {"order": "spins opposed in none of the La–La pairs at 3.43 Å and all at 9.23 Å", "energy_meV_per_magnetic_atom": 0.9}, {"order": "spins opposed in half of the La–La pairs at 3.43 Å and all at 9.23 Å (0.2 μB on La)", "energy_meV_per_magnetic_atom": 10.9}, {"order": "spins opposed in half of the La–La pairs at 3.43 Å and none at 9.23 Å (0.2 μB on La)", "energy_meV_per_magnetic_atom": 11.2}]}, "ground_state": {"method": "r²SCAN+rVV10", "program": "dft", "energy_above_hull_meV_per_atom": 12}, "notes_on_the_results": {"notes": ["By their coarse meshes of k-points, the list's energies can be several meV off.", "The magnetic order is undecided, since the lowest states are too close to rank with confidence. One of them has opposed spins and no net moment, and the values are for another. DFT often gives a metal weak moments that the real one lacks, so this one's may not be real.", "No state is clearly lower than this one, of those found from eight collinear starts. The list's distances and energies, per La, are from rougher runs with fewer k-points, on the structure relaxed from parallel spins. With the full k-points, and relaxed only where that promised a gain, the best other state lies 0.2 meV per La lower. That is so slight that parallel spins are shown by convention. The list leaves out the state without moments, which lies at +17.7."]}}